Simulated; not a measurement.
{"formula": "Cs3BaMg2F9", "space_group": "P-3m1", "property": "relaxed structure and formation energy", "method": {"name": "r²SCAN", "program": "dft", "known_error": "On oxides and halides in our tests, it missed measured formation enthalpies by 0.07 eV per atom and volumes by 1% on average. Its competing phases and elements may have used any of our builds. Put on one zero, their energies agreed within 0.13 meV per atom in nine of ten, but about one magnetic run in fifty ended in another state."}, "notes": ["A learned potential took the relaxation's first steps, and DFT finished it. No distortion of lower symmetry was looked for, except any that an order of spins or orbitals brings, so the crystal may be unstable against one.", "The hull is built from a list of measured and predicted phases of these elements, in the same method. Most of those were relaxed by a learned potential and then loosely by DFT, which in a few left the potential's cell as it was.", "A label such as Cs1 counts that element's sites, in the structure's order.", "The formation energy is relative to bcc Cs, bcc Ba, hcp Mg and F₂ molecules.", "Our list of phases has no other structure of this formula, so none was compared.", "The gap of a halide in r²SCAN is typically 25 to 35% too narrow, by our tests."], "values": {"formation_energy_eV_per_atom": -3.526, "energy_above_hull_meV_per_atom": 44, "cohesive_energy_eV_per_atom": 4.55, "band_gap_eV": 7.67, "gap_is_direct": false, "least_direct_gap_eV": 7.8, "density_g_per_cm3": 4.81, "volume_Å3_per_atom": 17.41, "magnetic_order": "none", "dimensions_of_bonding": 3, "is_polar": false, "nearest_neighbours_Å": {"Mg–F": 1.99, "Ba–F": 2.54, "Cs–F": 3.06}, "neighbours": {"Cs1": "12 F (6 at 3.06 and 6 at 3.11 Å) [CsF₁₂ cuboctahedron]", "Cs2": "12 F (3 at 3.08, 6 at 3.12 and 3 at 3.37 Å) [CsF₁₂ cuboctahedron]", "Ba": "6 F at 2.54 Å [BaF₆ octahedron, angles 86 to 94°]", "Mg": "6 F (3 at 1.99 and 3 at 2.12 Å) [MgF₆ octahedron, angles 88 to 94°]", "F1": "2 Mg at 2.12 Å (180° apart) and 4 Cs (2 at 3.08 and 2 at 3.11 Å)", "F2": "1 Mg at 1.99 Å, 1 Ba at 2.54 Å and 4 Cs (1 at 3.06, 2 at 3.12 and 1 at 3.37 Å)"}, "shortest_distances_of_other_pairs_Å": {"Cs–Mg": 3.64, "Cs–Ba": 3.85}, "lowest_mixture_of_other_formulas": [{"formula": "Cs4Mg3F10", "space_group": "Cmce", "share_of_atoms": 0.453, "formation_energy_eV_per_atom": -3.444, "structure_is_from": "the Materials Project"}, {"formula": "Cs7Mg4F15", "space_group": "P2_1/c", "share_of_atoms": 0.347, "formation_energy_eV_per_atom": -3.38, "structure_is_by_analogy": true}, {"formula": "BaF2", "space_group": "Fm-3m", "share_of_atoms": 0.2, "formation_energy_eV_per_atom": -4.183, "structure_is_from": "the Materials Project"}], "energy_above_that_mixture_meV_per_atom": 44}, "structure": {"cell": {"a": 6.218, "c": 7.8}, "sites": [["Cs", "1a", 0, 0, 0], ["Cs", "2d", "1/3", "2/3", 0.321], ["Ba", "1b", 0, 0, 0.5], ["Mg", "2d", "1/3", "2/3", 0.8544], ["F", "3e", 0.5, 0, 0], ["F", "6i", 0.1851, 0.8149, 0.7022]], "relaxed_in": "r²SCAN", "before_relaxation": {"source": "a calculated one from the Alexandria database", "space_group": "P-3m1", "cell": {"a": 6.315, "c": 7.935}, "sites": [["Cs", "1a", 0, 0, 0], ["Cs", "2d", "1/3", "2/3", 0.3153], ["Ba", "1b", 0, 0, 0.5], ["Mg", "2d", "1/3", "2/3", 0.8513], ["F", "3e", 0.5, 0, 0], ["F", "6i", 0.1846, 0.8154, 0.7016]]}}, "notes_on_the_results": {"notes": ["Through its 6 F, Ba shares corners with 6 Mg. Through its 6 F, Mg shares corners with 3 Ba and 3 Mg (Mg–F–Mg 180°). That count leaves out Cs.", "No moments survive from a start with parallel spins.", "The band gap is indirect, from K to Γ. The least direct gap lies at Γ."]}, "run_times": {"relaxation_and_ground_state": ["The learned potential PET-MAD, first guess at the structure, which DFT may not use (15 atoms): 28 s on 4 vCPUs (Intel Xeon).", "r²SCAN single point, 2 runs (15 atoms): 14 s (36 k-points, spin-polarised) and 26 s (144 k-points) on 4 vCPUs (Intel Xeon).", "r²SCAN relaxation (15 atoms, 36 k-points, 5 steps): 10 s on 4 vCPUs (AMD EPYC).", "r²SCAN single point with band energies, 2 runs (15 atoms, 36 k-points): 9 s (bands at 7 k-points) and 13 s (bands at 39 k-points) on 4 vCPUs.", "Together these used 6.7 vCPU-minutes."]}}